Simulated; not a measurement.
{"material": "amorphous Ge₂₈Te₃₇Se₃₅", "family": "selector and phase-change alloys", "design": {"base": "Se", "second": "Te", "second_percent": 37, "third": "Ge", "third_percent": 28, "fourth": null, "fourth_percent": 0}, "nominal_atomic_percent": {"Ge": 28.0, "Se": 35.0, "Te": 37.0}, "method": "One cell of this glass, which learned potentials quenched from the melt and DFT then relaxed. One cell's values scatter about the glass's. The melts were cooled under a load, which was chosen to bring six trial glasses near their measured densities. So fast a quench leaves more disorder than a real glass has, and the composition may really crystallise or unmix. VASP then calculated the cells in r²SCAN+rVV10 at one k-point, without spin. A cell counts as relaxed if no force is over 0.15 eV/Å. A learned potential proposes how the ions follow a strain or a field, and directions in which it slides are pinned. That can leave one cell's modulus a fifth too high. The moduli are Voigt's averages, an upper bound. Neighbours are counted within 0.4 Å of the sum of their covalent radii but not across four-membered rings, and their means are over the atoms. The mean bond length averages each kind of bond's median. The formation energy is from the elements' crystals and molecules, whose runs had their own cutoff and k-meshes, with no correction. The electrons' responses are plain r²SCAN's. The spectrum is of independent electrons on a finer mesh, with the empty bands raised by HSE06's shift. Tauc's line is fitted where α is 100,000 to 400,000 per cm. The index is at 1550 nm, from that spectrum alone. The index leaves out the defects' absorption, below the Tauc gap or under 0.25 eV in r²SCAN. A nearly gapless cell's index can be a fifth from the others'.", "check_against_measurements": {"summary": "Against measurements on chalcogenide films and glasses, this method's mean error, and its root-mean-square error in a change, were: density 3% low and 4% (32 cases, and 1 with no value); Young's modulus 14% low and 20% (32 cases); index 7% high and 11% (18 cases); dielectric constant κ 4% high and 24% (8 cases, and 2 with no value); Tauc gap 22% low and 29% (27 cases). Over amorphous materials of all sorts, they were 1% high and 2% for 50 bond lengths, and 1% high and 13% for 53 coordination numbers. Between like materials the Tauc gap did no better than predicting no change. There were too few cases to judge dielectric constant κ. No formation energy or thermal conductivity was compared.", "properties": {"density": {"bar": "met", "least_change_taken_as_resolved": "10%"}, "Young's modulus": {"bar": "missed, with an error in a change of 20%, against a bar of 13% and 44% for predicting no change", "least_change_taken_as_resolved": "22%"}, "refractive index": {"bar": "missed, with an error in a change of 11%, against a bar of 3.5% and 22% for predicting no change", "least_change_taken_as_resolved": "13%"}, "mean bond length": {"bar": "missed, with an error in a change of 2.7% among films, against a bar of 2% and 22% for predicting no change", "least_change_taken_as_resolved": "4%"}, "mean coordination number": {"bar": "missed, with an error in a change of 13% (15% among films), against a bar of 10% and 69% for predicting no change", "least_change_taken_as_resolved": "17%"}}, "failed": {"Tauc gap, between like materials": "an error in a change of 29%, against a bar of 9% and 24% for predicting no change"}}, "atoms_in_the_cell": {"Ge": 28, "Se": 35, "Te": 37}, "density_g_per_cm3": 4.853, "youngs_modulus_gpa": 21.039, "mean_coordination": 2.58, "mean_bond_length_angstrom": 2.517, "formation_energy_ev_per_atom": -0.07, "bulk_modulus_gpa": 14.202, "shear_modulus_gpa": 8.395, "failures": [], "structure_from_the_learned_potential": {"cubic_cell_side_angstrom": 14.803, "positions_angstrom": {"Ge": [[12.719, 3.444, 4.081], [14.468, 11.366, 9.984], [1.113, 11.04, 6.7], [1.452, 2.932, 13.645], [9.601, 7.468, 6.989], [10.316, 3.662, 1.133], [9.576, 11.198, 0.44], [2.212, 0.998, 2.21], [7.386, 14.708, 9.84], [1.586, 2.503, 5.512], [3.197, 14.096, 5.263], [7.74, 8.16, 14.115], [12.613, 12.311, 5.691], [4.67, 5.592, 9.528], [6.539, 6.054, 6.258], [6.889, 3.336, 11.144], [13.799, 6.577, 5.007], [3.152, 11.894, 11.261], [5.364, 6.326, 11.819], [1.093, 4.443, 8.613], [2.243, 6.468, 14.431], [13.878, 9.749, 3.606], [3.114, 14.617, 13.536], [7.845, 5.837, 2.791], [5.909, 12.826, 2.796], [10.008, 2.86, 12.885], [6.178, 11.681, 9.121], [12.383, 5.044, 8.01]], "Se": [[12.252, 2.99, 9.178], [14.646, 13.055, 6.683], [11.368, 14.348, 5.77], [11.824, 3.852, 14.104], [8.42, 5.305, 7.407], [2.659, 0.927, 6.923], [2.474, 5.198, 10.359], [4.422, 10.301, 10.055], [2.073, 4.629, 6.447], [8.486, 2.704, 14.746], [8.425, 8.852, 8.707], [3.723, 7.665, 12.947], [9.103, 4.237, 11.121], [7.405, 7.513, 4.515], [10.24, 12.606, 13.46], [12.123, 8.44, 4.451], [6.996, 1.095, 11.875], [1.552, 13.959, 3.531], [11.729, 5.142, 5.67], [0.693, 9.697, 8.62], [2.935, 4.265, 0.166], [4.695, 13.234, 12.466], [5.606, 4.237, 12.893], [12.998, 11.941, 3.35], [14.363, 6.249, 8.437], [7.037, 10.975, 3.783], [10.85, 6.522, 9.126], [7.225, 7.809, 11.81], [5.776, 3.513, 9.049], [7.388, 10.469, 14.648], [2.585, 1.603, 12.045], [10.143, 5.829, 2.182], [14.763, 4.222, 12.333], [1.102, 9.574, 4.808], [2.593, 2.984, 3.423]], "Te": [[11.135, 9.221, 1.092], [10.347, 7.786, 13.682], [9.728, 12.866, 2.456], [13.862, 5.16, 2.608], [6.357, 6.483, 0.764], [0.985, 13.298, 14.322], [12.703, 7.951, 10.466], [10.969, 9.86, 11.443], [14.007, 10.306, 12.38], [2.32, 7.8, 1.911], [3.85, 11.604, 1.833], [11.909, 13.97, 0.087], [5.259, 14.016, 8.497], [5.096, 9.426, 3.002], [13.118, 14.784, 12.472], [4.401, 0.758, 0.79], [8.159, 12.376, 10.686], [0.156, 1.358, 0.588], [14.705, 2.222, 9.352], [7.169, 10.383, 7.09], [11.953, 11.955, 9.316], [7.21, 3.421, 3.533], [8.873, 13.995, 6.37], [10.72, 0.777, 11.447], [13.959, 1.666, 5.453], [7.569, 14.111, 1.237], [10.904, 1.954, 2.985], [5.51, 0.007, 4.437], [8.87, 1.273, 8.169], [14.521, 6.329, 13.803], [14.704, 9.076, 1.188], [1.358, 13.345, 10.044], [11.808, 10.248, 7.031], [5.109, 4.261, 5.067], [3.581, 11.813, 6.446], [1.938, 10.706, 13.288], [4.774, 7.374, 7.663]]}}, "structure_relaxed_by_dft": {"cubic_cell_side_angstrom": 14.823, "positions_angstrom": {"Ge": [[12.709, 3.304, 4.083], [14.395, 11.695, 10.014], [1.046, 11.074, 6.675], [1.439, 2.979, 13.675], [9.664, 7.597, 7.246], [10.411, 3.655, 1.128], [9.629, 11.005, 0.334], [2.205, 1.039, 2.165], [7.385, 14.72, 9.686], [1.605, 2.538, 5.522], [3.143, 14.097, 5.203], [7.723, 7.892, 14.279], [12.569, 12.389, 5.646], [4.67, 5.672, 9.535], [6.646, 6.011, 6.306], [6.908, 3.359, 11.113], [13.779, 6.323, 4.938], [3.236, 11.895, 11.308], [5.304, 6.293, 11.88], [1.116, 4.565, 8.569], [2.243, 6.469, 14.558], [13.888, 9.579, 3.708], [3.129, 14.64, 13.521], [7.971, 5.736, 2.895], [5.906, 12.804, 2.783], [9.991, 2.876, 12.893], [6.167, 11.658, 9.079], [12.375, 5.09, 8.009]], "Se": [[12.307, 3.114, 9.321], [14.744, 13.117, 6.333], [11.42, 14.513, 5.43], [11.875, 3.779, 14.07], [8.486, 5.409, 7.601], [2.636, 0.895, 6.89], [2.431, 5.432, 10.313], [4.538, 10.261, 10.173], [2.304, 4.594, 6.516], [8.506, 2.796, 14.776], [8.438, 8.97, 8.967], [3.77, 7.669, 13.141], [9.114, 4.29, 11.135], [7.509, 7.452, 4.559], [10.101, 12.616, 13.43], [12.209, 8.208, 4.546], [7.063, 1.085, 11.752], [1.464, 14.056, 3.485], [11.627, 5.035, 5.671], [0.252, 9.886, 8.578], [2.972, 4.259, 0.178], [4.763, 13.309, 12.466], [5.535, 4.15, 12.852], [12.891, 11.711, 3.346], [14.37, 6.314, 8.269], [6.96, 11.002, 3.912], [10.893, 6.529, 9.264], [7.194, 7.703, 11.936], [5.74, 3.578, 9.042], [7.418, 10.23, 14.798], [2.541, 1.635, 12.065], [10.301, 5.715, 2.397], [0.002, 4.364, 12.4], [1.117, 9.481, 4.884], [2.586, 3.011, 3.424]], "Te": [[11.207, 9.029, 0.898], [10.194, 7.307, 13.845], [9.737, 12.691, 2.375], [13.812, 4.917, 2.453], [6.356, 6.181, 0.908], [1.004, 13.243, 14.209], [12.674, 8.102, 10.575], [11.003, 10.165, 11.448], [13.629, 10.496, 12.32], [2.324, 7.788, 2.025], [3.89, 11.571, 1.784], [11.906, 13.82, 14.822], [5.211, 13.978, 8.445], [5.118, 9.359, 2.976], [13.098, 14.812, 12.434], [4.402, 0.772, 0.762], [8.216, 12.402, 10.512], [0.16, 1.378, 0.559], [14.757, 2.374, 9.44], [7.256, 10.319, 7.121], [12.227, 12.955, 9.182], [7.631, 3.349, 3.857], [8.894, 14.316, 5.932], [10.625, 0.744, 11.498], [13.976, 1.781, 5.75], [7.632, 14.079, 1.269], [11.0, 1.794, 2.846], [5.443, 0.035, 4.335], [8.768, 1.333, 7.955], [14.522, 6.387, 13.997], [0.001, 9.128, 1.247], [1.571, 13.375, 9.948], [11.385, 10.994, 7.459], [5.357, 4.066, 5.192], [3.555, 11.778, 6.338], [1.958, 10.721, 13.243], [4.86, 7.401, 7.622]]}}, "run_times": ["melt and quench on a learned NEP in LAMMPS, and an anneal on PET-MAD-S 1.6, 6 runs (100 atoms): 831 to 1,000 s each on 4 vCPUs (AMD EPYC).", "r²SCAN+rVV10 relaxation in VASP, 6 runs (100 atoms): 878 to 1,799 s each on 16 vCPUs (AMD EPYC, Intel Xeon).", "r²SCAN response to a field in VASP, 2 runs (100 atoms): 3,145 to 5,587 s each on 16 vCPUs (AMD EPYC).", "r²SCAN+rVV10 force constants in VASP, 2 runs (100 atoms): 783 to 799 s each on 16 vCPUs (AMD EPYC, Intel Xeon).", "r²SCAN+rVV10 elastic constants in VASP, 6 runs (100 atoms): 1,223 to 1,953 s each on 16 vCPUs (AMD EPYC).", "HSE06 levels in VASP, 4 runs (100 atoms): 175 to 306 s each on 16 vCPUs (AMD EPYC).", "r²SCAN optical spectrum in VASP, 4 runs (100 atoms): 525 to 1,048 s each on 16 vCPUs (AMD EPYC).", "r²SCAN response to a field in VASP, with no result, 2 runs: 194 to 7,625 s each on 16 vCPUs (AMD EPYC)."]}